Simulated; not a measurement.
{"fragment": "H", "formula": "H", "covered_by": "Cl*, 9 in the cell, or 8.0 a nm²", "face": "Mo(110)", "about": "Part of a network of reactions for the thermal atomic layer deposition of Mo on itself. The slab was cut from the crystal at rev-vdW-DF2's lattice (a = 3.149 Å), and is 6.7 Å thick, with its lowest 50% of atoms held. In rev-vdW-DF2's tests of this slab with Cl, CO and an adatom, a finer k-mesh than the energies' moved an energy of adsorption by up to 0.03 eV (1.5%), a wider cell (where the site was the same) by 0.02 eV (0.8%), and more held layers by 0.02 eV (0.9%), where the percentages are of those energies' mean size. ", "method": "Plane-wave PAW DFT in our DFT code. rev-vdW-DF2 made the structures and vibrations, from starts that learned potentials proposed, and r²SCAN+rVV10, optB88-vdW and RPBE are single points on those structures. optB88-vdW is close kin to rev-vdW-DF2, so their agreement shows little. RPBE has no dispersion, so it binds large fragments too weakly, to the slab and to each other. A star marks what is adsorbed. Energies are electronic, with no zero-point energy unless they say so. PET-MAD ran with D3 dispersion. The slab is Mo64, with its lowest 32 atoms held, in a cell of 1.12 nm² by 22.5 Å, with a dipole correction. Its k-mesh is 2×2 shifted for structures and 3×3 for energies, which are extrapolated from a Gaussian smearing of 0.2 eV. Each energy had a search for lower electronic states. rev-vdW-DF2's also tested for a magnet, and the other methods have spin only where it found one. In a bond or a structure the slab's atoms are marked (s) and the layer's (l), and z is from the slab's highest atom under the layer alone. Atoms count as bonded within 1.22 times the sum of their covalent radii plus 0.1 Å, and hollows of different stacking aren't told apart. Wavenumbers are with the slab held still, so by the reduced mass the stretch of a bond to one of its atoms is too low, by up to about half where that atom is much the lighter. The layer is held still too, so the stretch of a heavy atom's bond to one of its light atoms can be several times too low. The layer's copies are spectators, and whatever the equation names is added to them. Every structure has that same count, which stay whole on the slab but are arranged anew, and its energy is taken against the layer alone, as its own search arranged it, which needn't be the lowest way. What is added can squeeze the spectators into the rest of a small cell, which can cost more than on a wide face at this coverage. Only a metal atom that is added, bare or in a complex, may bond to spectators, and not if one of its ligands is their like. Any other bond to one counts as another species, and so as another step. Whether such a layer would form, or last at a process's temperature, isn't tested here.", "the_layer_alone_in_rev-vdW-DF2": {"copies_by_their_bonds": {"Cl to 3 Mo": 8, "Cl to 4 Mo": 1}}, "known_errors": ["Against 9 binding energies of H, O and small molecules on Ru, Rh and Ir, derived from measurements, the mean absolute error was 0.33 eV (29% of the mean size) in rev-vdW-DF2, 0.49 (43%) in r²SCAN+rVV10, 0.33 (29%) in optB88-vdW and 0.29 (25%) in RPBE. In rev-vdW-DF2, all of them were too strong. RPBE's error is mostly that of NH₃ and two alkanes, which it binds too weakly or not at all. In rev-vdW-DF2, 7 differences between them of over 0.2 eV (0.61 on average) were 25% off, and 100% had the right sign. So rev-vdW-DF2 missed our pass mark (0.2 eV and 25%, with differences under 50% off and 85% right in sign). Trends between faces are barely tested. No measured case had a halogen, a precursor or a large ligand, or was on Mo or a compound.", "That check is of clean faces. Among spectators only two values were checked, water's binding among O on Ru and CO's barrier to burning among O on Rh (with 0.44 of a layer, against the measured 0.5), and the mean absolute error was 0.18 eV (20% of the mean size) in rev-vdW-DF2, 0.33 (37%) in r²SCAN+rVV10, 0.18 (21%) in optB88-vdW and 0.27 (30%) in RPBE. These are too few for a pass.", "A lower arrangement may exist. A fragment that is no step's reactant has seldom had such a start.", "Of 161 random states and tops on covered faces, a search twice as long from another seed found one lower by over 0.1 eV for 29 (18%), by 1.12 eV at most, and only a higher one for 25. It found one for 1 of the 2 that had none.", "In 14 random cases with no spin in the narrower cells, VASP's r²SCAN+rVV10 gave the saddles' heights over their two ends within 0.008 eV of this program's on average (1.0% of their mean size), and 0.04 eV at worst."], "search": "The learned potential PET-MAD relaxed 56 starts, and then 32 changes to the lowest. Another learned potential relaxed the lowest again. DFT relaxed 5 of the proposed structures.", "reaction": "0.5 H2(g) → H*", "its_energy_eV": {"covered": {"rev-vdW-DF2": -0.48, "r²SCAN+rVV10": -0.56, "optB88-vdW": -0.42, "RPBE": -0.3, "range": "0.26 eV, 59% of their mean size (0.14 eV without RPBE)", "signs": "agree"}, "clean": {"rev-vdW-DF2": -0.7, "r²SCAN+rVV10": -0.81, "optB88-vdW": -0.67, "RPBE": -0.58}}, "rise_from_the_clean_face_eV": {"rev-vdW-DF2": 0.23, "r²SCAN+rVV10": 0.25, "optB88-vdW": 0.25, "RPBE": 0.28, "range": "0.05 eV, 20% of their mean size (0.02 eV without RPBE)", "signs": "agree"}, "in_rev-vdW-DF2": {"bonded": "H to 3 Mo", "bonded_on_the_clean_face": "H to 3 Mo", "bonds_to_the_slab_Å": {"H1–Mo(s)": [1.9, 1.99, 2.03]}, "bader_charge_e": -0.41, "work_function_eV": {"the_layer_alone": 4.59, "with_it": 4.66}, "wavenumbers_cm-1": "810 933 1277", "to_the_nearest_spectators_Å": ["H1–Cl(l) 2.93", "H1–Cl(l) 3.05", "H1–Cl(l) 3.30"], "structure_Å": "H1 0.00 0.00 0.78; Mo(s) -0.47 -1.73 -0.16; Mo(s) -1.29 0.82 -0.35; Mo(s) 1.38 0.92 -0.32; Cl(l) 1.09 -2.57 1.66; Cl(l) -2.51 1.49 1.67; Cl(l) -2.15 -2.32 1.71"}, "run_times": ["a search for a fragment's layers with the learned potential PET-MAD (80 atoms): 1,005 s on 16 vCPUs (AMD EPYC).", "anneals by molecular dynamics, and relaxations with a learned potential, and not DFT (73 atoms): 76 s on one shared H100.", "relaxations with a learned potential, and not DFT, 2 runs (73 to 74 atoms): 2 s each on one shared H100.", "rev-vdW-DF2 relaxation of a slab in our DFT code, 10 runs (73 to 74 atoms): 45 to 238 s each on 16 vCPUs (AMD EPYC, Intel Xeon).", "rev-vdW-DF2 single point on a slab in our DFT code, with a search for lower electronic states, 3 runs (73 to 74 atoms): 35 to 415 s each on 16 vCPUs (AMD EPYC, Intel Xeon).", "a search for a fragment's poses with the learned potential PET-MAD (65 atoms): 28 s on 16 vCPUs (AMD EPYC).", "a search for a fragment's poses among spectators with the learned potential PET-MAD (74 atoms): 223 s on 16 vCPUs (Intel Xeon).", "r²SCAN+rVV10 single point on a slab in our DFT code, with a search for lower electronic states, 2 runs (73 to 74 atoms): 123 to 256 s each on 16 vCPUs (AMD EPYC, Intel Xeon).", "optB88-vdW single point on a slab in our DFT code, with a search for lower electronic states, 2 runs (73 to 74 atoms): 39 to 58 s each on 16 vCPUs (AMD EPYC).", "RPBE single point on a slab in our DFT code, with a search for lower electronic states, 2 runs (73 to 74 atoms): 27 to 123 s each on 16 vCPUs (AMD EPYC, Intel Xeon).", "rev-vdW-DF2 force constants of an adsorbate by finite differences in our DFT code (74 atoms): 88 s on 16 vCPUs (AMD EPYC)."]}